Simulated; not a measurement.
{"formula": "Rb2Li2ThSe4", "space_group": "C2/m", "property": "relaxed structure and formation energy", "method": {"name": "r²SCAN+rVV10", "program": "our DFT code"}, "notes": ["A learned potential took the relaxation's first steps, and DFT finished it. No distortion of lower symmetry was looked for, except any that an order of spins or orbitals brings, so the crystal may be unstable against one.", "The values with spin–orbit coupling rest on a further run, with no atom moved. All the others leave it out. In our tests on ThN and ThTe, the coupling raised the formation energy by 0.01 eV per atom in our DFT code, but by 0.06 and 0.03 in VASP.", "The hull is built from a list of measured and predicted phases of these elements, in the same method. Most of those were relaxed by a learned potential and then loosely by DFT, which in a few left the potential's cell as it was.", "In our tests the cohesive energies of Th to Cm missed by up to 1 eV per atom.", "A label such as Se1 counts that element's sites, in the structure's order.", "The formation energy is relative to bcc Rb, bcc Li, fcc Th and trigonal Se.", "Our list of phases has no other structure of this formula, so none was compared.", "Thorium has no stable isotope, so this crystal is radioactive.", "The gap in r²SCAN+rVV10 is typically 20 to 30% too narrow, by our tests."], "values": {"formation_energy_eV_per_atom": -1.706, "energy_above_hull_meV_per_atom": 0, "cohesive_energy_eV_per_atom": 4.16, "band_gap_eV": 2.59, "gap_is_direct": true, "least_direct_gap_eV": 2.59, "density_g_per_cm3": 4.8, "volume_Å3_per_atom": 28.14, "magnetic_order": "none", "formation_energy_with_spin_orbit_eV_per_atom": -1.706, "band_gap_with_spin_orbit_eV": 2.53, "least_direct_gap_with_spin_orbit_eV": 2.55, "dimensions_of_bonding": 3, "is_polar": false, "nearest_neighbours_Å": {"Li–Se": 2.56, "Th–Se": 2.9, "Rb–Se": 3.49}, "neighbours": {"Rb": "7 Se at 3.49 to 3.63 Å", "Li": "4 Se (2 at 2.56 and 2 at 2.59 Å) [LiSe₄ tetrahedron, angles 105 to 115°]", "Th": "6 Se (2 at 2.90 and 4 at 2.93 Å) [ThSe₆ octahedron, angles 85 to 95°]", "Se1": "3 Li (2 at 2.56 and 1 at 2.59 Å), 1 Th at 2.90 Å and 3 Rb (2 at 3.49 and 1 at 3.56 Å)", "Se2": "1 Li at 2.59 Å, 2 Th at 2.93 Å and 4 Rb (2 at 3.59 and 2 at 3.63 Å)"}, "shortest_distances_of_other_pairs_Å": {"Li–Li": 2.97, "Li–Th": 3.62, "Rb–Li": 3.71}, "lowest_mixture_of_other_formulas": [{"formula": "Rb2ThSe3", "space_group": "C2/m", "share_of_atoms": 0.667, "formation_energy_eV_per_atom": -1.828, "structure_is_from": "Alexandria"}, {"formula": "Li2Se", "space_group": "Fm-3m", "share_of_atoms": 0.333, "formation_energy_eV_per_atom": -1.42, "structure_is_from": "the Materials Project"}], "energy_above_that_mixture_meV_per_atom": -15}, "structure": {"cell": {"a": 15.662, "b": 4.323, "c": 7.955, "beta": 109.87}, "sites": [["Rb", "4i", 0.1387, 0, 0.5637], ["Li", "4i", 0.3171, 0, 0.0121], ["Th", "2a", 0, 0, 0], ["Se", "4i", 0.1961, 0, 0.1671], ["Se", "4i", 0.4818, 0, 0.2348]], "relaxed_in": "r²SCAN+rVV10", "before_relaxation": {"source": "a calculated one from the Alexandria database", "space_group": "C2/m", "cell": {"a": 15.847, "b": 4.376, "c": 8.092, "beta": 109.83}, "sites": [["Rb", "4i", 0.1395, 0, 0.5662], ["Li", "4i", 0.3184, 0, 0.0125], ["Th", "2a", 0, 0, 0], ["Se", "4i", 0.1948, 0, 0.1631], ["Se", "4i", 0.4827, 0, 0.2309]]}}, "notes_on_the_results": {"notes": ["Through its 4 Se, Li shares edges with 2 Li and 2 Th, and corners with 2 Li (Li–Se–Li 115°) and 1 Th. Through its 6 Se, Th shares edges with 4 Li and 2 Th, and corners with 2 Li. That count leaves out Rb.", "No moments survive from a start with parallel spins.", "The band gap is direct, at the zone-boundary point k = (1, 0, 0). The valence bands are as high at a point near k = (1, 0, −0.25), to within 0.01 eV. Here k is in the reciprocal axes of the conventional cell."], "on_the_method": {"known_error": "On compounds with a large volume per atom in our tests, it missed measured formation enthalpies by 0.06 eV per atom and volumes by 1.7% on average. Its competing phases and elements may have used any of our builds. Put on one zero, their energies agreed within 0.13 meV per atom in nine of ten, but about one magnetic run in fifty ended in another state."}}, "run_times": {"relaxation_and_ground_state": ["The learned potential PET-MAD, first guess at the structure, which DFT may not use (9 atoms): 15 s on 4 vCPUs (AMD EPYC).", "Our DFT code, r²SCAN+rVV10 single point, 3 runs (9 atoms): from 4 s (24 k-points) to 14 s (36 k-points, spin-polarised) on 4 vCPUs (AMD EPYC), summing to 28 s.", "Our DFT code, r²SCAN+rVV10 relaxation (9 atoms, 36 k-points, 5 steps): 9 s on 4 vCPUs (AMD EPYC).", "Our DFT code, r²SCAN+rVV10 single point with band energies (9 atoms, 36 k-points, bands at 101 k-points): 7 s on 16 vCPUs (Intel Xeon).", "Our DFT code, r²SCAN+rVV10 single point with band energies, 2 runs (9 atoms, 36 k-points): 6 s (bands at 10 k-points) and 7 s (bands at 33 k-points) on 4 vCPUs (AMD EPYC).", "Our DFT code, r²SCAN+rVV10+SOC single point with band energies (9 atoms, 24 k-points, bands at 9 k-points): 7 s on 16 vCPUs (AMD EPYC).", "Together these used 8.1 vCPU-minutes."]}}